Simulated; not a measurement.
{"formula": "IrAgZn4", "space_group": "C2/m", "property": "orbital make-up of the electronic states", "method": {"name": "r²SCAN, with Löwdin's projections of the states", "program": "our DFT code", "known_error": "In our tests on 61 crystals, our DFT code and VASP agreed within 0.05 eV on a centre and 1 point on a share nine times in ten, but another choice of orbitals often changes a share by 10 to 60% of itself, and typically moves a centre by 0.1 eV, or by 0.3 for an early metal's d and 0.7 for a metal's p."}, "notes": ["Our DFT code projects the states on free atoms' orbitals, made orthogonal by Löwdin's method, and our own script averages over energy, so counts and shares are approximate.", "A shell's centre is the mean energy of the middle 80% of its filled states, over all its element's atoms, and its marks are the means around their 10% and 90% points. Its count includes its share of the bonds, so a formally empty shell has one too.", "In our tests against measurement (in arXiv:1505.05245 and arXiv:2007.11150), r²SCAN put the d states of Zn and Cd 1.6 to 3.2 eV too high.", "Energies are from the Fermi level, and states are counted down to −12 eV, or −17 for Zn 3d. A shell may have gaps between its marks, so its centre is a mean and needn't be a level. Weight in a distant band can pull a mark far out, and the centre too.", "Densities of states are of both spins, and are converged to about 5%, except beside narrow peaks and in dips. Those at the Fermi level are averaged over about 0.1 eV, so beside a steep edge they take in its tail.", "These states are calculated without spin–orbit coupling, which would split Ir 5d."], "caution": "Some of these results are doubtful; see the notes after them.", "structure": {"cell": {"a": 9.164, "b": 2.912, "c": 6.987, "beta": 112.37}, "sites": [["Ir", "2a", 0, 0, 0], ["Ag", "2c", 0, 0, 0.5], ["Zn", "4i", 0.332, 0, 0.6803], ["Zn", "4i", 0.335, 0, 0.1548]], "relaxed_in": "r²SCAN", "starting_structure": "a calculated one from the Alexandria database"}, "values": {"filled_shells": {"Ir 5d": {"electrons_per_atom": 8.6, "centre_eV": -2.58, "lower_mark_eV": -5.6, "upper_mark_eV": -0.8}, "Ag 4d": {"electrons_per_atom": 9.9, "centre_eV": -5.56, "lower_mark_eV": -7.1, "upper_mark_eV": -4.4}, "Zn 3d": {"electrons_per_atom": 10.0, "centre_eV": -7.69, "lower_mark_eV": -8.2, "upper_mark_eV": -7.0}}, "states_at_the_fermi_level_per_eV_per_atom": 0.29, "mean_states_per_eV_per_atom_in_ranges_from_the_fermi_level": {"−1.5 to 0 eV": 0.42, "−0.3 to 0 eV": 0.31, "0 to 0.3 eV": 0.27, "0 to 1.5 eV": 0.27}, "shares_at_the_fermi_level_percent": {"Ir 5d": 25, "Zn 3d": 2, "Ag 4d": 2, "the rest": 71}, "states_at_the_fermi_level_per_eV_per_atom_of_its_element": {"Ir 5d": 0.43, "Ag 4d": 0.032, "Zn 3d": 0.009}}, "ground_state": {"method": "r²SCAN", "program": "our DFT code", "energy_above_hull_meV_per_atom": 83, "magnetic_order": "none"}, "notes_on_the_results": {"notes": ["Within 1.5 eV of the Fermi level the density of states, per eV and atom and averaged over about 0.1 eV, is highest (0.62) at −0.85 eV. Within 1.5 eV of the Fermi level it is lowest (0.25) at the upper end of that range.", "The rest of the states lies in shells that aren't named, such as most elements' outer s, or in no orbital, as between the atoms. At the Fermi level it is so large that the named shells are a poor description. Most metals' empty p shells aren't projected on, so their neighbours' counts and shares take in part of that weight."]}, "run_times": {"this_property": ["Our DFT code, r²SCAN single point with density of states (6 atoms, 13×13×13 k-mesh, 25×25×25 k-mesh for the density of states): 74 s on 16 vCPUs (AMD EPYC)."]}}